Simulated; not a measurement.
{"formula": "MgCrVS4", "space_group": "Imma", "property": "a calculation that gave no result", "of": {"calculation": "a calculation of field gradients", "settings": {"element": "V", "spin_orbit": false}}, "method": {"name": "a calculation of field gradients, for the crystal as relaxed in r²SCAN", "program": "dft"}, "notes": ["The remaining notes are on the crystal's structure and ground state.", "r²SCAN can choose the wrong magnetic order, or give one to a crystal that really has none."], "caution": "The crystal's structure or ground state is in some doubt; see the notes after the results.", "structure": {"cell": {"a": 7.116, "b": 7.211, "c": 10.395}, "sites": [["Mg", "4e", 0, 0.25, 0.6254], ["Cr", "4a", 0, 0, 0], ["V", "4c", 0.25, 0.25, 0.25], ["S", "8h", 0, 0.0186, 0.2335], ["S", "8i", 0.2272, 0.25, 0.0131]], "relaxed_in": "r²SCAN", "starting_structure": "a calculated one from the Alexandria database"}, "ground_state": {"method": "r²SCAN", "program": "dft", "energy_above_hull_meV_per_atom": 31, "magnetic_order": "ferromagnetic"}, "notes_on_the_results": {"notes": ["The electrons settled in another state when they were calculated again.", "The remaining notes are on the crystal's structure and ground state.", "The crystal's relaxation began in space group Imm2 with 14 atoms in the primitive cell, and ended within 0.03 Å of the higher symmetry of space group Imma.", "A distortion to a lower symmetry strains the crystal by up to 0.5%, which is averaged out in the structure that is given.", "Calculated moments can open a gap as narrow as this crystal's in one that is really a metal, as r²SCAN's do in TaSe₂, though a real gap may also be wider."]}, "run_times": {"this_calculation": ["r²SCAN single point with electric field gradients, 3 runs (28 atoms, 192 k-points, spin-polarised): 4.6 to 5.5 min each on 16 vCPUs (AMD EPYC), summing to 15 min."]}}